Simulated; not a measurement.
{"fragment": "Al(CH2CHCH2)(CH3)2", "formula": "AlC5H11", "face": "IrAl(110)", "about": "Part of a network of reactions for the thermal atomic layer deposition of IrAl on itself. The slab was cut from the crystal at rev-vdW-DF2's lattice (a = 3.006 Å), and is 6.5 Å thick, with its lowest 50% of atoms held and Al and Ir outermost. In rev-vdW-DF2 it had the lowest surface energy, by only 1 to 3%, of 8 endings of 5 low-index faces that aren't polar, each in its smallest cell, at chemical potentials midway between those of the film's equilibria with its two neighbouring solids. In rev-vdW-DF2's tests of this slab with Cl, CO and an adatom, a finer k-mesh than the energies' moved an energy of adsorption by up to 0.04 eV (2.2%), a wider cell (where the site was the same) by 0.02 eV (1.0%), and more held layers by 0.08 eV (4.1%), where the percentages are of those energies' mean size.", "method": "Plane-wave PAW DFT. rev-vdW-DF2 made the structures and vibrations, from starts that learned potentials proposed, and r²SCAN+rVV10, optB88-vdW and RPBE are single points on those structures. optB88-vdW is close kin to rev-vdW-DF2, so their agreement shows little, and RPBE has no dispersion, so it binds large fragments too weakly. A star marks what is adsorbed. Each fragment is alone in its cell on a clean face, where a film that grows is crowded and rough. Energies are electronic, with no zero-point energy unless they say so. The slab is Al32Ir32, with its lowest 32 atoms held, in a cell of 1.02 nm² by 25 Å, with a dipole correction. Its k-mesh is 2×2 shifted for structures and 3×3 for energies, which are extrapolated from a Gaussian smearing of 0.2 eV. Each energy had a search for lower electronic states. rev-vdW-DF2's also tested for a magnet, and the other methods have spin only where it found one. Free molecules and solids were relaxed in rev-vdW-DF2 too, in cells and meshes of their own, and each method has one cutoff for them and the slab. Atoms count as bonded within 1.22 times the sum of their covalent radii plus 0.1 Å, and hollows of different stacking aren't told apart. Wavenumbers are with the slab held still, so by the reduced mass the stretch of a bond to one of its atoms is too low, by up to about half where that atom is much the lighter.", "search": "The learned potential PET-MAD relaxed 112 starts, which were made by docking it at random sites. It then tried 96 changes to the lowest. Another learned potential relaxed 144 more starts. DFT relaxed 5 of the proposed structures.", "known_errors": ["Against 9 binding energies of H, O and small molecules on Ru, Rh and Ir, derived from measurements, the mean absolute error was 0.33 eV (29% of the mean size) in rev-vdW-DF2, 0.49 (43%) in r²SCAN+rVV10, 0.33 (29%) in optB88-vdW and 0.29 (25%) in RPBE. In rev-vdW-DF2, all of them were too strong. RPBE's error is mostly that of NH₃ and two alkanes, which it binds too weakly or not at all. In rev-vdW-DF2, 7 differences between them of over 0.2 eV (0.61 on average) were 25% off, and 100% had the right sign. So rev-vdW-DF2 missed our pass mark (0.2 eV and 25%, with differences under 50% off and 85% right in sign). Trends between faces are barely tested. No measured case had a halogen, a precursor or a large ligand, or was on Mo or a compound.", "In all 26 whole reactions that were checked against tabulated enthalpies (of metal halides, carbonyls and RuO₄), all four methods put the way from the gaseous precursor to the film too far uphill, by a mean 1.6 to 1.9 eV a molecule (47% to 57% of the mean size). Their spread doesn't show this error, and how it's shared among the steps is unknown.", "A random 75 early fragments were searched again, about three times as hard and from another seed. In rev-vdW-DF2 that found a state over 0.1 eV lower (3% of a mean formation energy) in 6 of them, by at most 0.8 eV. The larger ones among them had had about 50 to 65 starts on PET-MAD, where later ones have 112."], "first_starts_that_became_something_else_on_PET-MAD": {"Al(CH3)2* + CH2CHCH2*": 26, "Al(CH2CHCH2)(CH3)* + CH3*": 8}, "adsorption_energy_eV": {"reaction": "Al(CH2CHCH2)(CH3)2(g) → Al(CH2CHCH2)(CH3)2*", "rev-vdW-DF2": -2.82, "r²SCAN+rVV10": -3.23, "optB88-vdW": -2.64, "RPBE": -1.31, "range": "1.92 eV, 77% of their mean size (0.59 eV without RPBE)", "signs": "agree"}, "formation_energy_eV": {"reaction": "Al(solid) + 5 CH4(g) → Al(CH2CHCH2)(CH3)2* + 4.5 H2(g)", "rev-vdW-DF2": 1.79, "r²SCAN+rVV10": 1.81, "optB88-vdW": 1.75, "RPBE": 3.73, "range": "1.98 eV, 87% of their mean size (0.06 eV without RPBE)", "signs": "agree"}, "desorption": {"about": "Whole, by detailed balance with an ideal gas, assuming that every collision sticks with no barrier, on 15 sites a nm². It may react sooner. The adsorbate's atoms vibrate harmonically on a rigid slab, with imaginary modes and those under 50 cm⁻¹ raised to that, which understates the entropy of what is loosely bound.", "°C": [200, 300, 400], "rev-vdW-DF2_zero_point_change_on_adsorbing_eV": 0.05, "free_energy_of_adsorption_at_10_Pa_eV": {"rev-vdW-DF2": [-1.25, -0.93, -0.61], "r²SCAN+rVV10": [-1.66, -1.34, -1.02], "optB88-vdW": [-1.07, -0.75, -0.43], "RPBE": [0.26, 0.58, 0.9]}, "log10_rate_constant_per_s": {"rev-vdW-DF2": [-9.4, -4.3, -0.7], "r²SCAN+rVV10": [-13.8, -7.9, -3.8], "optB88-vdW": [-7.5, -2.7, 0.6], "RPBE": [6.7, 9.0, 10.6], "range": [20.5, 16.9, 14.4], "range_without_RPBE": [6.3, 5.2, 4.4]}}, "in_rev-vdW-DF2": {"bonded": "Al to 1 Al and 2 Ir; C to 1 Ir (×3)", "bonds_to_the_slab_Å": {"Al1–Ir(s)": [2.48, 2.77], "Al1–Al(s)": [2.7], "C5–Ir(s)": [2.25], "C7–Ir(s)": [2.2], "C14–Ir(s)": [2.2]}, "own_bonds_Å": {"Al1–C2": 2.1, "C2–C5": 1.51, "C5–C7": 1.44, "Al1–C10": 1.97, "Al1–C14": 2.47}, "bader_charge_e": 0.25, "bader_charges_e": {"Al1": 2.16, "C2": -0.69, "C5": -0.11, "C7": -0.13, "C10": -0.69, "C14": -0.31}, "work_function_eV": {"clean": 5.22, "with_it": 4.57}, "d_band_centre_of_the_bonded_atoms_when_clean_eV": -1.69, "largest_move_of_a_slab_atom_Å": 0.25, "wavenumbers_cm-1": "81 87 106 121 136 153 169 199 220 230 252 286 324 369 417 449 530 559 628 650 675 722 761 796 891 953 989 1017 1058 1159 1174 1186 1214 1320 1370 1393 1399 1403 1421 1448 2849 2858 2911 2919 2937 2937 2985 2993 2998 3000 3061", "poses_and_their_eV_above_it_on_the_structures_mesh": [["Al to 1 Al and 2 Ir; C to 1 Ir (×3)", 0.0], ["Al to 1 Al and 2 Ir; C to 1 Ir (×3); C to 1 Al", 0.26], ["Al to 2 Al and 2 Ir; C to 1 Ir (×2)", 0.38]], "structure_Å": "Al1 0.00 0.00 1.95; C2 1.65 -1.21 2.42; H3 1.53 -2.31 2.32; H4 1.56 -1.00 3.51; C5 3.03 -0.79 1.99; H6 3.26 0.26 2.23; C7 4.17 -1.66 2.04; H8 4.01 -2.68 2.39; H9 5.13 -1.23 2.38; C10 -0.64 1.00 3.52; H11 -1.61 1.49 3.32; H12 -0.75 0.36 4.41; H13 0.08 1.80 3.76; C14 -1.76 -1.72 2.15; H15 -0.85 -1.89 2.77; H16 -2.38 -0.98 2.66; H17 -2.29 -2.69 2.22; Al(s) 1.16 -1.34 -0.08; Ir(s) -1.48 -1.32 0.00; Ir(s) 0.30 1.18 -0.22; Ir(s) 3.74 -1.29 -0.08"}, "doubts": ["Some of these results are doubtful; see the notes after them."], "notes_on_the_results": {"doubts": ["In DFT 1 of its 5 starts didn't stay whole, and the lowest of those became Al(CH2CHCH2)(CH3)* + CH3*, so this minimum may be a high and short-lived one, whose energy is no guide to how strongly the face binds it."]}, "run_times": ["a search for a fragment's poses with the learned potential PET-MAD (81 atoms): 1,230 s on 16 vCPUs (Intel Xeon).", "relaxations with a learned potential, and not DFT (81 atoms): 33 s on one shared H100.", "rev-vdW-DF2 relaxation of a slab, 6 runs (64 to 81 atoms): 18 to 207 s each on 16 vCPUs (AMD EPYC, Intel Xeon).", "rev-vdW-DF2 single point on a slab, with a search for lower electronic states, 3 runs (64 to 81 atoms): 13 to 263 s each on 16 vCPUs (AMD EPYC, Intel Xeon).", "r²SCAN+rVV10 single point on a slab, with a search for lower electronic states, 2 runs (64 to 81 atoms): 79 to 165 s each on 16 vCPUs (AMD EPYC, Intel Xeon).", "optB88-vdW single point on a slab, with a search for lower electronic states, 2 runs (64 to 81 atoms): 30 to 55 s each on 16 vCPUs (AMD EPYC).", "RPBE single point on a slab, with a search for lower electronic states, 2 runs (64 to 81 atoms): 19 to 80 s each on 16 vCPUs (AMD EPYC, Intel Xeon).", "rev-vdW-DF2 force constants of an adsorbate by finite differences in the DFT code, 3 runs (81 atoms): 363 to 500 s each on 16 vCPUs (AMD EPYC, Intel Xeon)."]}